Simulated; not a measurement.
{"formula": "Cs2RbCeF6", "space_group": "P2_1/c", "property": "relaxed structure and formation energy", "method": {"name": "r²SCAN+U (U = 1 eV on Ce)", "program": "dft", "known_error": "On oxides and halides of Ce and uranium in our tests, it missed measured formation enthalpies by 0.04 eV per atom on average."}, "notes": ["A learned potential took the relaxation's first steps, and DFT finished it. No distortion of lower symmetry was looked for, except any that an order of spins or orbitals brings, so the crystal may be unstable against one.", "The hull is built from a list of measured and predicted phases of these elements, in the same method. Most of those were relaxed by a learned potential and then loosely by DFT, which in a few left the potential's cell as it was.", "The energies of the metals with a U, and of O₂, F₂ and Cl₂, each have a shift that is fitted to measured formation enthalpies.", "In our tests on fluorides of Cr and Co, the method favoured the metal's higher valence by about 0.2 eV per metal atom, which bears on the energy above the hull.", "A label such as F1 counts that element's sites, in the structure's order.", "The formation energy is relative to bcc Cs, bcc Rb, Ce's fitted energy and F₂'s fitted energy.", "The electrons with a U may settle in several states, and this is the lowest that a search found in this cell. The moment on Ce is the spin alone, without the orbital moment, which opposes the spin and is usually larger.", "In our tests on UO₂, CeO₂ and CeF₃, the gap in r²SCAN+U was about 1 to 3 eV too narrow (against the measured gaps in Chen and Kaltsoyannis, J. Phys. Chem. C 126, 11426, 2022; Lukens et al., Chemical Science, 2023; and Itoh et al., Journal of Luminescence, 2009).", "r²SCAN+U can choose the wrong magnetic order, or give one to a crystal that really has none."], "caution": "Some of these results are doubtful; see the notes after them.", "values": {"formation_energy_eV_per_atom": -3.542, "energy_above_hull_meV_per_atom": 5, "band_gap_eV": 2.33, "gap_is_direct": true, "least_direct_gap_eV": 2.33, "density_g_per_cm3": 4.24, "volume_Å3_per_atom": 23.7, "magnetic_order": "ferromagnetic", "kind_of_order_is_decided_in_this_method": false, "net_moment_μB_per_formula_unit": 1.0, "dimensions_of_bonding": 3, "is_polar": false, "nearest_neighbours_Å": {"Ce–F": 2.3, "Rb–F": 2.75, "Cs–F": 2.98}, "neighbours": {"Cs": "8 F at 2.98 to 3.57 Å [2 more F at 4.02 to 4.12 Å]", "Rb": "6 F (2 at 2.75, 2 at 2.76 and 2 at 2.78 Å) [RbF₆ octahedron, angles 86 to 94°]", "Ce": "6 F (4 at 2.30 and 2 at 2.31 Å) [CeF₆ octahedron]", "F1": "1 Ce at 2.30 Å, 1 Rb at 2.75 Å and 3 Cs (1 at 3.02, 1 at 3.29 and 1 at 3.47 Å)", "F2": "1 Ce at 2.31 Å, 1 Rb at 2.78 Å and 3 Cs (1 at 3.00, 1 at 3.23 and 1 at 3.57 Å)", "F3": "1 Ce at 2.30 Å, 1 Rb at 2.76 Å and 2 Cs at 2.98 and 3.07 Å"}, "lowest_mixture_of_other_formulas": [{"formula": "Cs2CeF5", "space_group": "Pnma", "share_of_atoms": 0.8, "formation_energy_eV_per_atom": -3.714, "structure_is_from": "Alexandria"}, {"formula": "RbF", "space_group": "Fm-3m", "share_of_atoms": 0.2, "formation_energy_eV_per_atom": -2.881, "structure_is_from": "the Materials Project"}], "energy_above_that_mixture_meV_per_atom": 5}, "structure": {"cell": {"a": 6.901, "b": 7.035, "c": 11.936, "beta": 125.13}, "sites": [["Cs", "4e", 0.2366, 0.0397, 0.7487], ["Rb", "2a", 0, 0, 0], ["Ce", "2d", 0.5, 0, 0.5], ["F", "4e", 0.194, 0.1901, 0.4588], ["F", "4e", 0.2596, 0.7384, 0.4464], ["F", "4e", 0.3621, 0.0365, 0.274]], "relaxed_in": "r²SCAN+U (U = 1 eV on Ce)", "before_relaxation": {"source": "a guess, made by putting other elements into another crystal's structure, and relaxing or resizing it with learned potentials", "space_group": "P2_1/c", "cell": {"a": 6.899, "b": 7.022, "c": 11.971, "beta": 125.17}, "sites": [["Cs", "4e", 0.2342, 0.0432, 0.748], ["Rb", "2a", 0, 0, 0], ["Ce", "2d", 0.5, 0, 0.5], ["F", "4e", 0.1927, 0.1891, 0.4585], ["F", "4e", 0.2587, 0.7372, 0.4432], ["F", "4e", 0.3632, 0.0356, 0.2743]]}}, "notes_on_the_results": {"notes": ["The lowest orders that were compared lie within 1 meV per magnetic atom of each other, so in this method the crystal would order only below about 10 K, if at all, unless other pairs of spins couple more strongly.", "Learned potentials relaxed some other structures of this formula and put them higher, and DFT didn't calculate them, so one may still be lower. The nearest is in space group Fm-3m, and is estimated to lie about 25 meV per atom higher.", "The relaxed crystal is itself among the listed phases, one built by analogy with a form of Cs₂RbBiF₆.", "The magnetic order is undecided, since the lowest states are too close to rank with confidence.", "Occupations of the f shells' natural orbitals, out of 1 for each spin, with U = 1 eV on Ce: Ce, majority 1.00, 0.03 × 3, 0.01 × 3 and minority 0.03 × 3, 0.01 × 3, 0.00.", "The band gap is direct, at Γ. Both edges of the gap belong to the majority spin."]}, "run_times": {"relaxation_and_ground_state": ["The learned potential PET-MAD, first guess at the structure, which DFT may not use (20 atoms): 17 s on 4 vCPUs (AMD EPYC).", "r²SCAN+U single point, 8 runs (20 atoms): from 26 s (24 k-points, light settings) to 1.9 min (24 k-points, spin-polarised) on 4 vCPUs (Intel Xeon), summing to 8.6 min.", "r²SCAN+U single point, 11 runs (spin-polarised): from 19 s (40 atoms, 12 k-points, light settings) to 2.7 min (20 atoms, 96 k-points) on 16 vCPUs, summing to 10 min.", "r²SCAN+U search for the lowest filling of the orbitals, 2 runs (20 atoms, 8 k-points, spin-polarised, light settings): 25 to 50 s each on 4 vCPUs (Intel Xeon).", "r²SCAN+U relaxation (20 atoms, 24 k-points, spin-polarised, 5 steps): 1.9 min on 16 vCPUs (Intel Xeon).", "r²SCAN+U single point with band energies, 2 runs (20 atoms, 96 k-points, spin-polarised): 75 s (bands at 5 k-points) and 2.6 min (bands at 69 k-points) on 16 vCPUs (Intel Xeon).", "Together these used 4.9 vCPU-hours."]}}